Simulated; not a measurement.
{"formula": "YCu11Zn", "space_group": "C2/m", "property": "electric field gradients and quadrupole couplings", "method": {"name": "r²SCAN", "program": "dft", "known_error": "In our tests on 74 crystals, 83 quadrupole couplings of various elements lay typically 10% from the measured ones, and within 25% four times in five, though small ones can be far off."}, "notes": ["The gradients are for atoms at rest. Vzz is the tensor's principal value of largest size. A coupling is the size of eQVzz/h, for the isotope's tabulated quadrupole moment Q (Stone, IAEA, INDC(NDS)-0833, 2021). A site's number counts its element's sites in the structure's order."], "caution": "Some of these results are doubtful; see the notes after them.", "structure": {"cell": {"a": 4.79, "b": 11.848, "c": 6.428, "beta": 111.43}, "sites": [["Y", "2a", 0, 0, 0], ["Cu", "2c", 0, 0, 0.5], ["Cu", "4e", 0.25, 0.25, 0], ["Cu", "8j", 0.1108, 0.3879, 0.2223], ["Cu", "8j", 0.1691, 0.1794, 0.3534], ["Zn", "2d", 0, 0.5, 0.5]], "relaxed_in": "r²SCAN", "starting_structure": "a calculated one from the Alexandria database"}, "values": {"sites": {"Y": {"Vzz_1e21_V_per_m2": 0.76, "asymmetry": 0.76}, "Cu1": {"Vzz_1e21_V_per_m2": 2.74, "asymmetry": 0.75, "Vzz_axis": "at 52° to its shortest bond (to Zn)", "isotope": "63Cu", "quadrupole_coupling_size_MHz": 14.6, "highest_NQR_line_MHz": 7.95}, "Cu2": {"Vzz_1e21_V_per_m2": -3.65, "asymmetry": 0.9, "Vzz_axis": "at 25° to its shortest bond (to Cu)", "isotope": "63Cu", "quadrupole_coupling_size_MHz": 19.4, "highest_NQR_line_MHz": 10.9}, "Cu3": {"Vzz_1e21_V_per_m2": -3.5, "asymmetry": 0.14, "Vzz_axis": "at 35° to its shortest bond (to Cu)", "isotope": "63Cu", "quadrupole_coupling_size_MHz": 18.6, "highest_NQR_line_MHz": 9.35}, "Cu4": {"Vzz_1e21_V_per_m2": 2.37, "asymmetry": 0.76, "Vzz_axis": "towards a neighbouring Cu", "isotope": "63Cu", "quadrupole_coupling_size_MHz": 12.6, "highest_NQR_line_MHz": 6.87}, "Zn": {"Vzz_1e21_V_per_m2": -4.43, "asymmetry": 0.23, "isotope": "67Zn", "quadrupole_coupling_size_MHz": 13.1, "highest_NQR_line_MHz": 3.88}}}, "ground_state": {"method": "r²SCAN", "program": "dft", "energy_above_hull_meV_per_atom": 18, "magnetic_order": "none"}, "notes_on_the_results": {"notes": ["By Löwdin's projections, Cu1's d orbitals hold 9.79 electrons, and dxy + dx²−y² − (dxz + dyz)/2 − dz² is 0.00, with z along the axis of Vzz; Cu2's d orbitals hold 9.78 electrons, and dxy + dx²−y² − (dxz + dyz)/2 − dz² is 0.00, with z along the axis of Vzz; Cu3's d orbitals hold 9.78 electrons, and dxy + dx²−y² − (dxz + dyz)/2 − dz² is +0.01, with z along the axis of Vzz. These counts move charge from anions to cations, so they compare only between sites with like neighbours, and to about 0.03 electron. A positive imbalance makes Vzz more positive, but uneven p orbitals, which aren't counted, often outweigh it.", "At Y and Zn, a coarser mesh of k-points may change the gradient by up to a quarter, or by 0.04 × 10²¹ V/m² where it is small.", "Where the asymmetry is near 1, Vzz's sign and axis say little."]}, "run_times": {"this_property": ["r²SCAN single point with electric field gradients, 2 runs (13 atoms): 28 s (640 k-points) and 49 s (1,120 k-points) on 16 vCPUs (AMD EPYC).", "r²SCAN single point (13 atoms, 640 k-points): 38 s on 16 vCPUs (AMD EPYC).", "Together these used 31 vCPU-minutes."]}}